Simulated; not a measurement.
{"formula": "Sr2PtAl", "space_group": "R3m", "property": "orbital make-up of the electronic states", "method": {"name": "r²SCAN+rVV10, with Löwdin's projections of the states", "program": "our DFT code", "known_error": "In our tests on 61 crystals, our DFT code and VASP agreed within 0.05 eV on a centre and 1 point on a share nine times in ten, but another choice of orbitals often changes a share by 10 to 60% of itself, and typically moves a centre by 0.1 eV, or by 0.3 for an early metal's d and 0.7 for a metal's p."}, "notes": ["Our DFT code projects the states on free atoms' orbitals, made orthogonal by Löwdin's method, and our own script averages over energy, so counts and shares are approximate.", "A shell's centre is the mean energy of the middle 80% of its filled states, over all its element's atoms, and its marks are the means around their 10% and 90% points. Its count includes its share of the bonds, so a formally empty shell has one too.", "Energies are from the Fermi level, and states are counted down to −12 eV, or −17 for Al 3p. A shell may have gaps between its marks, so its centre is a mean and needn't be a level. Weight in a distant band can pull a mark far out, and the centre too.", "Densities of states are of both spins, and are converged to about 5%, except beside narrow peaks and in dips. Those at the Fermi level are averaged over about 0.1 eV, so beside a steep edge they take in its tail.", "The rest of the states lies in shells that aren't named, such as most elements' outer s, or in no orbital, as between the atoms. Most metals' empty p shells aren't projected on, so their neighbours' counts and shares take in part of that weight.", "The empty d shell of Sr is projected on for the shares, and not for the counts.", "The d shell of Sr is wide enough to take in part of the neighbours' states, so its weight at the Fermi level can be too high.", "These states are calculated without spin–orbit coupling, which would split Pt 5d."], "values": {"filled_shells": {"Pt 5d": {"electrons_per_atom": 9.3, "centre_eV": -3.57, "lower_mark_eV": -4.6, "upper_mark_eV": -2.7}, "Al 3p": {"electrons_per_atom": 2.5, "centre_eV": -2.59, "lower_mark_eV": -4.8, "upper_mark_eV": -0.2}}, "states_at_the_fermi_level_per_eV_per_atom": 0.79, "mean_states_per_eV_per_atom_in_ranges_from_the_fermi_level": {"−1.5 to 0 eV": 0.5, "−0.3 to 0 eV": 0.74, "0 to 0.3 eV": 0.84, "0 to 1.5 eV": 0.88}, "shares_at_the_fermi_level_percent": {"Sr 4d": 45, "Al 3p": 29, "Pt 5d": 7, "the rest": 19}, "states_at_the_fermi_level_per_eV_per_atom_of_its_element": {"Sr 4d": 0.71, "Pt 5d": 0.23, "Al 3p": 0.9}}, "structure": {"cell": {"a": 4.325, "c": 24.858}, "sites": [["Sr", "3a", 0, 0, 0], ["Sr", "3a", 0, 0, 0.1745], ["Pt", "3a", 0, 0, 0.4205], ["Al", "3a", 0, 0, 0.754]], "relaxed_in": "r²SCAN+rVV10", "starting_structure": "a calculated one from the Alexandria database"}, "ground_state": {"method": "r²SCAN+rVV10", "program": "our DFT code", "energy_above_hull_meV_per_atom": 28, "magnetic_order": "none"}, "notes_on_the_results": {"notes": ["Within 1.5 eV of the Fermi level the density of states, per eV and atom and averaged over about 0.1 eV, is highest (1.09) at +1.35 eV. Within 1.5 eV of the Fermi level it is lowest (0.15) at the lower end of that range."]}, "run_times": {"this_property": ["Our DFT code, r²SCAN+rVV10 single point with density of states, 2 runs (4 atoms, 10×10×10 k-mesh, 18×18×18 k-mesh for the density of states): 20 to 31 s each on 16 vCPUs (AMD EPYC).", "Of these, the runs added for the analysis of the shells (methods run: r²SCAN+rVV10) used 5.3 vCPU-minutes.", "Of these, the runs added for the analysis of the Fermi level (methods run: r²SCAN+rVV10) used 8.3 vCPU-minutes.", "A calculation may also rest on runs that weren't added for it."]}}